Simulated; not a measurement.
{"formula": "TiO2", "space_group": "I4_1/amd", "property": "the optical frequencies, with the atoms that move in each", "method": {"name": "lattice dynamics at Γ, starting from the crystal as relaxed in r²SCAN", "program": "our DFT code", "run_in": "r²SCAN", "as_run": ["Our DFT code calculated the vibrations at Γ by perturbation theory in r²SCAN, for the relaxed crystal."], "in_general": "The harmonic frequencies at the zone centre of the primitive cell are calculated in the ground state's own method and magnetic order, for a metal or an insulator. They leave out the longitudinal shift, anharmonicity and the rest of the zone, so they can't show that a crystal is stable. Against 15 or more crystals' measurements, r²SCAN's and HSE06's highest frequency was typically 2 or 3% off, more if soft. Our DFT code gives the force constants, or VASP the forces on displaced atoms, from which our own scripts take them. The scripts impose the crystal's symmetry and the acoustic sum rule, and find the modes."}, "notes": ["Our DFT code calculated the vibrations at Γ by perturbation theory in r²SCAN, for the relaxed crystal."], "structure": {"origin_choice": 2, "cell": {"a": 3.778, "c": 9.583}, "sites": [["Ti", "4a", 0, 0.75, 0.125], ["O", "8e", 0, 0.25, 0.0823]], "relaxed_in": "r²SCAN", "starting_structure": "a measured one from the Crystallography Open Database"}, "values": {"lowest_optical_vibration_at_Γ_in_cm⁻¹": 137, "highest_vibration_at_Γ_without_the_longitudinal_shift_in_cm⁻¹": 631}, "notes_on_the_results": {"notes": ["Optical vibrations at Γ in cm⁻¹, each with the element that has the largest share of its kinetic energy: 137 (×2, 100% Ti), 184 (×2, 100% O), 238 (×2, 61% O), 336 (60% O), 384 (98% Ti), 424 (×2, 98% O), 505 (98% O), 522 (100% O), 547 (100% O), 631 (×2, 100% O). In a polar crystal these are the transverse frequencies.", "Each element's frequency in cm⁻¹, if one of its atoms moved in every primitive cell, all in step, with the other atoms held, as a root mean square over sites and directions: Ti 217 and O 426. That leaves out the forces between an atom and its own copies, the nearest 3.8 Å away, so an atom that moved alone could be far faster. The root mean square of all the frequencies at Γ, with the three acoustic ones as zero, is 370 cm⁻¹."]}, "run_times": {"this_calculation": ["Our DFT code, r²SCAN DFPT Γ-point phonons with their ground state (6 atoms, 200 k-points): 20 s on 4 vCPUs (Intel Xeon)."]}}